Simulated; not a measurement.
{"formula": "Rb2GeBr2Cl4", "space_group": "I4/mmm", "property": "Bader charges", "method": {"name": "r²SCAN+rVV10, with Bader's analysis of the density", "program": "our DFT code", "known_error": "In our tests on over 100 crystals, our DFT code's and VASP's mean charges of an element differed by 0.01 e in the median, and by about 0.3 e at most, in perchlorates, where our DFT code's match a calculation with all the electrons."}, "notes": ["A Bader charge is not an oxidation state: in a salt it's usually smaller, and in an alloy it also counts how the atoms share the space.", "Our own script averages the atoms' charges, and gives any maximum of the density on a bond between two like atoms of a non-metal or metalloid to those atoms.", "The remaining notes are on the crystal's structure and ground state.", "The gap of a halide in r²SCAN+rVV10 is typically 25 to 35% too narrow, by our tests."], "values": {"mean_charges_e": {"Rb": 0.87, "Ge": 1.79, "Br": -0.53, "Cl": -0.62}, "mean_basin_volumes_Å3": {"Rb": 27.0, "Ge": 9.5, "Br": 34.4, "Cl": 29.9}}, "structure": {"cell": {"a": 7.117, "c": 9.954}, "sites": [["Rb", "4d", 0, 0.5, 0.25], ["Ge", "2a", 0, 0, 0], ["Br", "4e", 0, 0, 0.2485], ["Cl", "8h", 0.23, 0.23, 0]], "relaxed_in": "r²SCAN+rVV10", "starting_structure": "a calculated one from the Alexandria database"}, "ground_state": {"method": "r²SCAN+rVV10", "program": "our DFT code", "energy_above_hull_meV_per_atom": 6, "magnetic_order": "none"}, "run_times": {"this_property": ["Our DFT code, r²SCAN+rVV10 single point with Bader charges (9 atoms, 144 k-points): 24 s on 4 vCPUs (Intel Xeon)."]}}